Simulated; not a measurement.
{"formula": "Er2CdS4", "space_group": "Fd-3m", "property": "lattice thermal conductivity", "of": {"temperature_K": 600}, "method": {"name": "the phonons' Boltzmann equation with three-phonon, four-phonon and isotope scattering, and wave-like tunnelling between branches, on forces from r²SCAN", "program": "Our DFT code, phono3py 4.13 and FourPhonon 1.3, with our own scripts for the force constants", "known_error": "In our test of r²SCAN near 300 K on 44 crystals that are bonded in three dimensions, it lay typically 13% above single crystals' measured values and 50% above polycrystals', and one in ten was off by a factor of 2."}, "notes": ["The conductivity is a mean over directions, for the perfect lattice as it is at 0 K, whether or not that survives to this temperature.", "The force constants were fitted to the forces in 44 randomly displaced supercells, with Born charges found by perturbation theory in our DFT code with r²SCAN.", "The strongest bonds set the cubic forces' share, which says little of a loosely held atom.", "The carriers' medians are weighted by the heat that each mode carries, and that of the free path needn't be the product of the other two. These medians follow whichever modes still carry the heat, so more scattering can raise them.", "Branches are counted from the lowest at each wavevector.", "The phonons' mesh has 729 wavevectors, and a listed mode's share of the heat is that of all its equivalent wavevectors together. The modes nearest Γ also stand for the longer waves that the mesh misses, so their shares, and those of the lowest frequencies, depend on the mesh. The four-phonon rates are sampled at random, so the lifetime and share of a mode that is scattered mostly that way can be far off.", "Tunnelling between branches is in the conductivity, and is left out of the shares of the heat and of the medians.", "The 4f levels of Er, which scatter phonons and hold heat in a real crystal, are left out.", "Wavevectors q are in the reciprocal axes of the conventional cell.", "Our tests of these vibrations against measurement had no crystal with a partly filled 4f shell in the core.", "The remaining notes are on the crystal's structure and ground state.", "Er is calculated as trivalent, with its 4f electrons held in the core, so their moment and levels are left out. Its PAW file is pslibrary's, regenerated with an added f projector that was set by agreement with VASP.", "The gap in r²SCAN is typically 20 to 30% too narrow, by our tests."], "caution": "The crystal's structure or ground state is in some doubt; see the notes after the results.", "structure": {"origin_choice": 2, "cell": {"a": 11.155}, "sites": [["Er", "16c", 0, 0, 0], ["Cd", "8b", 0.375, 0.375, 0.375], ["S", "32e", 0.2425, 0.2425, 0.2425]], "relaxed_in": "r²SCAN", "starting_structure": "a measured one from the Crystallography Open Database"}, "values": {"conductivity_W_per_m_K": 3.0, "isotopically_pure_conductivity_W_per_m_K": 3.0, "conductivity_in_100_nm_grains_W_per_m_K": 1.7, "frequency_below_which_heat_is_carried_in_100_nm_grains_cm-1": {"50%": 41, "90%": 110}, "percent_of_heat_by_the_lowest_three_branches_in_100_nm_grains": 64, "lattice_thermal_diffusivity_mm2_per_s": 1.8, "isochoric_heat_capacity_MJ_per_m3_K": 1.64, "heat_carriers": {"median_free_path_nm": 76, "median_speed_km_per_s": 2.0, "median_lifetime_ps": 35, "percent_of_heat_capacity_that_carries_half_the_heat": 0.42}, "frequency_below_which_heat_is_carried_cm-1": {"50%": 27, "90%": 90}, "percent_of_heat_by_frequency_cm-1": {"0 to 20": 25, "20 to 40": 40, "40 to 60": 16, "60 to 80": 6, "80 to 100": 6, "100 to 120": 3, "over 120": 4}, "percent_of_heat_by_branch": {"1": 27, "2": 32, "3": 20, "4": 1, "5": 2, "6": 5, "7 to 42": 14}, "modes_that_carry_the_most_heat": [{"branch": 3, "at": "q = (1/9, 1/9, 1/9)", "equivalent_wavevectors": 8, "frequency_cm-1": 26, "speed_km_per_s": 4.5, "lifetime_ps": 60, "percent_of_heat": 10.2}, {"branch": 1, "at": "q = (1/9, 1/9, 1/9)", "equivalent_wavevectors": 8, "frequency_cm-1": 11, "speed_km_per_s": 1.9, "lifetime_ps": 210, "percent_of_heat": 6.6}, {"branch": 2, "at": "q = (1/9, 1/9, 1/9)", "equivalent_wavevectors": 8, "frequency_cm-1": 11, "speed_km_per_s": 1.9, "lifetime_ps": 210, "percent_of_heat": 6.6}, {"branch": 2, "at": "q = (2/9, 0, 0)", "equivalent_wavevectors": 6, "frequency_cm-1": 16, "speed_km_per_s": 2.3, "lifetime_ps": 170, "percent_of_heat": 5.3}, {"branch": 1, "at": "q = (2/9, 0, 0)", "equivalent_wavevectors": 6, "frequency_cm-1": 16, "speed_km_per_s": 2.3, "lifetime_ps": 170, "percent_of_heat": 5.3}, {"branch": 3, "at": "q = (2/9, 0, 0)", "equivalent_wavevectors": 6, "frequency_cm-1": 27, "speed_km_per_s": 4.1, "lifetime_ps": 41, "percent_of_heat": 4.0}, {"branch": 3, "at": "q = (2/9, 2/9, 0)", "equivalent_wavevectors": 12, "frequency_cm-1": 41, "speed_km_per_s": 3.9, "lifetime_ps": 22, "percent_of_heat": 3.3}, {"branch": 2, "at": "q = (2/9, 2/9, 0)", "equivalent_wavevectors": 12, "frequency_cm-1": 22, "speed_km_per_s": 2.3, "lifetime_ps": 62, "percent_of_heat": 3.2}], "heat_capacity_weighted_anharmonic_linewidth_percent_of_frequency": 3.8, "cubic_forces_at_classical_thermal_displacements_percent_of_harmonic": 28, "four_phonon_percent_of_heat_carrying_phonons_scattering": 17, "tunnelling_percent_of_conductivity": 7}, "ground_state": {"method": "r²SCAN", "program": "our DFT code", "energy_above_hull_meV_per_atom": 0, "magnetic_order_without_4f_moments": "none"}, "notes_on_the_results": {"notes": ["The conductivity would be 21% higher without four-phonon scattering, and unchanged in the relaxation-time approximation.", "Our own correction for the longest sound waves, which phono3py's mesh samples poorly, gives 16% of the conductivity.", "The grains' walls are taken to scatter every phonon. The conductivity in grains includes 0.18 W/(m K) of tunnelling, which was calculated again with the walls' scattering added to the modes' widths.", "Tunnelling isn't calculated again for the mean values without four-phonon scattering and with one isotope of each element, but is held at 0.20 W/(m K).", "By the fitted force constants, the lowest optical mode at Γ is 48 cm⁻¹, with 86% of its kinetic energy on Er and 14% on S; and the lowest mode of the waves that double the cell, at L, is 37 cm⁻¹, moving the atoms mostly across the wavevector, with 68% of its kinetic energy on Er, 19% on S and 13% on Cd. Under 40 cm⁻¹ the fit can be off by tens of cm⁻¹, and can hide a weak instability. A mode can be low because its atoms are heavy, so these shares needn't show which atom is held most loosely.", "A separate calculation of its harmonic spectrum, by frozen waves, found no imaginary mode at its own wavevectors.", "The remaining notes are on the crystal's structure and ground state.", "Learned potentials relaxed some other structures of this formula and put them higher, and DFT didn't calculate them, so one may still be lower."]}, "run_times": {"this_property": ["Drawing of randomly displaced supercells: 1 s on 4 vCPUs (AMD EPYC).", "Our DFT code, r²SCAN single point, 6 runs (42 atoms, 4 k-points): 15 to 18 s each on 4 vCPUs (AMD EPYC), summing to 98 s.", "Our DFT code, r²SCAN single point, 42 runs: from 9 s (56 atoms, 4 k-points) to 33 s (70 atoms, 12 k-points) on 16 vCPUs (AMD EPYC), summing to 11 min.", "Our DFT code, r²SCAN DFPT permittivity and Born charges with their ground state (14 atoms, 4×4×4 k-mesh, 6×6×6 k-mesh for the field's response in a reduced basis): 63 s on 16 vCPUs (AMD EPYC).", "phono3py and FourPhonon, phonon Boltzmann transport with three-phonon scattering and randomly sampled four-phonon processes, after a fit of force constants to given forces (14 atoms, 729 three-phonon q-points): 81 s on 16 vCPUs (Intel Xeon).", "Together these used 3.8 vCPU-hours."]}}